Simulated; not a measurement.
{"formula": "Na2ZnSn2S6", "space_group": "Fdd2", "property": "relaxed structure and ground state", "method": {"name": "RPBE", "program": "dft", "in_general": "The crystal is relaxed with density functional theory in a plane-wave PAW code, using RPBE, a GGA functional, with spin. DFT starts from a learned potential's guess (PET-MAD or PET-OMat) where that lies near the starting structure, and from the starting structure too where the guess goes far. A few collinear magnetic orders are tried wherever a moment survives, and the relaxation keeps the starting symmetry unless such an order lowers it. All this is at 0 K, for perfectly ordered crystals, without zero-point energy, spin–orbit coupling, a Hubbard U or long-range dispersion forces."}, "structure": {"cell": {"a": 13.322, "b": 24.623, "c": 7.621}, "sites": [["Na", "16b", 0.0801, 0.204, 0], ["Zn", "8a", 0, 0, 0.2498], ["Sn", "16b", 0.1205, 0.1131, 0.5129], ["S", "16b", 0.0453, 0.4248, 0.5675], ["S", "16b", 0.0593, 0.3664, 0.0661], ["S", "16b", 0.1052, 0.2699, 0.6766]], "relaxed_in": "RPBE", "starting_structure": "a measured one from the Crystallography Open Database", "before_relaxation": {"space_group": "Fdd2", "cell": {"a": 12.951, "b": 23.58, "c": 7.285}, "sites": [["Na", "16b", 0.0803, 0.2028, 0], ["Zn", "8a", 0, 0, 0.2381], ["Sn", "16b", 0.1234, 0.1115, 0.511], ["S", "16b", 0.0374, 0.4209, 0.5546], ["S", "16b", 0.0545, 0.364, 0.0696], ["S", "16b", 0.1035, 0.266, 0.6728]]}}, "values": {"volume_Å3_per_atom": 28.41, "density_g_per_cm3": 2.88, "formation_energy_eV_per_atom": -0.695, "band_gap_eV": 1.72, "least_direct_gap_eV": 1.72, "magnetic_order": "none"}, "measured": ["Measured at an unlisted temperature: a = 12.951 Å, b = 23.580 Å and c = 7.285 Å (Yohannan and Vidyasagar, Journal of Solid State Chemistry, 2016; COD 1561496). The relaxed volume is 12.4% larger. In the measured cell, the relaxed fractional coordinates put every atom within 0.16 Å of its measured place."], "notes_on_the_results": {"notes": ["Relaxed Na₂ZnSn₂S₆: space group Fdd2, 22 atoms in the primitive cell, 28.41 Å³ per atom, 2.88 g/cm³", "Neighbours: Na has 4 S (1 at 2.88, 2 at 2.97 and 1 at 3.02 Å) [NaS₄, with angles of 86 to 144°; 1 more S at 3.62 Å]. Zn has 4 S (2 at 2.39 and 2 at 2.40 Å) [ZnS₄ tetrahedron]. Sn has 4 S (2 at 2.41, 1 at 2.48 and 1 at 2.49 Å) [SnS₄ tetrahedron, angles 102 to 115°]. S1 has 1 Zn at 2.39 Å, 1 Sn at 2.41 Å (Zn–S–Sn 104°) and 1 Na at 3.02 Å. S2 has 2 Sn at 2.48 and 2.49 Å (103° apart) and 1 Na at 2.97 Å. S3 has 1 Zn at 2.40 Å, 1 Sn at 2.41 Å (Zn–S–Sn 104°) and 2 Na at 2.88 and 2.97 Å. The shortest Zn–Sn distance is 3.79 Å, Na–Sn 3.81 Å and Sn–Sn 3.88 Å.", "Formation energy: −0.695 eV per atom, from bcc Na (space group Im-3m), hcp Zn (space group P6_3/mmc), grey Sn (space group Fd-3m) and orthorhombic S₈ (space group Fddd).", "Magnetism: no moments survive from a start with parallel spins.", "Band gap (RPBE): 1.72 eV, direct, at Γ."]}, "run_times": {"this_calculation": ["RPBE single point, 2 runs (22 atoms): 24 s (75 k-points) and 26 s (20 k-points, spin-polarised) on 4 vCPUs (AMD EPYC).", "RPBE relaxation (22 atoms, 20 k-points, 8 steps): 33 s on 4 vCPUs (AMD EPYC).", "RPBE single point with band energies (22 atoms, 15 k-points, bands at 28 k-points): 9 s on 16 vCPUs (AMD EPYC).", "RPBE single point with band energies, 2 runs (22 atoms, 15 k-points): 13 s (bands at 8 k-points) and 13 s (bands at 7 k-points) on 4 vCPUs (AMD EPYC).", "Together these used 9.7 vCPU-minutes."]}}